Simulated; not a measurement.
{"formula": "CsBe4(BO3)3", "space_group": "Pnma", "property": "orbital make-up of the electronic states", "method": {"name": "r²SCAN, with Löwdin's projections of the states", "program": "our DFT code", "known_error": "In our tests on 61 crystals, our DFT code and VASP agreed within 0.05 eV on a centre and 1 point on a share nine times in ten, but another choice of orbitals often changes a share by 10 to 60% of itself, and typically moves a centre by 0.1 eV, or by 0.3 for an early metal's d and 0.7 for a metal's p."}, "notes": ["Our DFT code projects the states on free atoms' orbitals, made orthogonal by Löwdin's method, and our own script averages over energy, so counts and shares are approximate.", "A shell's centre is the mean energy of the middle 80% of its filled states, over all its element's atoms, and its marks are the means around their 10% and 90% points. Its count includes its share of the bonds, so a formally empty shell has one too.", "What a shell has below the lowest energy that is counted, as in the 2s bands of N, O and F, is left out, so its count can be short.", "Energies are from the valence-band top, and states are counted down to −12 eV, or −17 for Cs 5p. A shell may have gaps between its marks, so its centre is a mean and needn't be a level. Weight in a distant band can pull a mark far out, and the centre too.", "The shares of the highest filled and the lowest empty state are means over any states that are degenerate with them. Those within 0.3 eV can differ, since a flatter band nearby can outweigh that state.", "The empty d shell of Cs isn't projected on, so the other atoms' shares take in part of that weight.", "These states are calculated without spin–orbit coupling, which would split Cs 5p.", "The remaining notes are on the crystal's structure and ground state.", "The gap in r²SCAN is typically 20 to 30% too narrow, by our tests."], "caution": "Some of these results are doubtful; see the notes after them.", "values": {"filled_shells": {"Cs 5p": {"electrons_per_atom": 5.9, "centre_eV": -5.91, "lower_mark_eV": -6.4, "upper_mark_eV": -4.5}, "B 2p": {"electrons_per_atom": 1.1, "centre_eV": -4.45, "lower_mark_eV": -6.4, "upper_mark_eV": -2.2}, "O 2p": {"electrons_per_atom": 5.0, "centre_eV": -2.93, "lower_mark_eV": -6.4, "upper_mark_eV": -0.4}}, "shares_within_0.3_eV_of_the_valence_band_top_percent": {"O 2p": 95, "B 2p": 1, "the rest": 4}, "shares_within_0.3_eV_of_the_conduction_band_bottom_percent": {"B 2p": 6, "O 2p": 5, "the rest": 89}, "shares_of_the_highest_filled_state_percent": {"O 2p": 97, "the rest": 3}, "shares_of_the_lowest_empty_state_percent": {"B 2p": 4, "O 2p": 2, "the rest": 94}}, "structure": {"cell": {"a": 8.386, "b": 13.371, "c": 6.46}, "sites": [["Cs", "4c", 0.0842, 0.25, 0.1584], ["Be", "8d", 0.0628, 0.5586, 0.4122], ["Be", "8d", 0.2257, 0.1423, 0.6434], ["B", "4c", 0.4533, 0.25, 0.8143], ["B", "8d", 0.173, 0.5312, 0.809], ["O", "4c", 0.3042, 0.25, 0.7268], ["O", "8d", 0.0289, 0.1619, 0.6418], ["O", "8d", 0.0526, 0.5336, 0.6606], ["O", "8d", 0.203, 0.6114, 0.927], ["O", "8d", 0.2402, 0.5578, 0.322]], "relaxed_in": "r²SCAN", "starting_structure": "a calculated one from the Materials Project"}, "ground_state": {"method": "r²SCAN", "program": "our DFT code", "energy_above_hull_meV_per_atom": 0, "magnetic_order": "none"}, "notes_on_the_results": {"notes": ["The highest energy at which Cs 5p holds most of the states is −5.74 eV, with no empty range between that and the next filled states.", "The rest of the states lies in shells that aren't named, such as most elements' outer s, or in no orbital, as between the atoms. At the conduction-band bottom it is so large that the named shells are a poor description. Most metals' empty p shells aren't projected on, so their neighbours' counts and shares take in part of that weight."]}, "run_times": {"this_property": ["Our DFT code, r²SCAN single point with density of states (68 atoms, 36 k-points, 315-point k-mesh for the density of states): 1.7 min on 16 vCPUs (AMD EPYC)."]}}